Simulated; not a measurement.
{"formula": "TaV5Pt2", "space_group": "P-4m2", "property": "magnetic ordering temperature, exchange couplings and magnons", "method": {"name": "r²SCAN linear response, with a classical Monte Carlo", "program": "The DFT code and UppASD 6.0.2"}, "notes": ["The spins are turned slightly, with all the electrons free to relax, and the energy is mapped on E = −Σ J e·e over pairs of unit vectors, so a positive J favours parallel spins.", "The response is on a k-mesh of 686 points, with 92 empty bands and a smearing of 0.1 eV.", "The model leaves out anisotropy, which can hold a collinear order against a small gain.", "The Curie–Weiss temperature is much rougher than an ordering temperature, and can have the wrong sign where couplings compete.", "A coupling's neighbours are the number of such pairs that an atom of its first site has, on average.", "An element's sites are numbered as they come in the structure.", "The values leave out spin–orbit coupling.", "The remaining notes are on the crystal's structure and ground state.", "r²SCAN can give a metal moments that are too large, or that the real one lacks, and can choose the wrong order."], "caution": "Some of these results are doubtful; see the notes after them.", "values": {"neel_temperature_K": null, "mean_field_temperature_K": null, "curie_weiss_temperature_K": -532, "model_keeps_the_order": false, "magnon_bandwidth_meV": null, "mean_spins_with_what_they_induce_μB": {"V2": 0.97}, "chief_couplings": [{"pair": "V2–V2", "distance_Å": 2.42, "neighbours": 1, "spins": "opposed", "J_meV": -56.3}, {"pair": "V2–V2", "distance_Å": 2.44, "neighbours": 1, "spins": "opposed", "J_meV": -58.1}, {"pair": "V2–V2", "distance_Å": 2.95, "neighbours": 1, "spins": "parallel", "J_meV": -7.6}, {"pair": "V2–V2", "distance_Å": 2.95, "neighbours": 1, "spins": "opposed", "J_meV": -3.7}, {"pair": "V2–V2", "distance_Å": 3.06, "neighbours": 1, "spins": "parallel", "J_meV": -5.7}, {"pair": "V2–V2", "distance_Å": 3.06, "neighbours": 1, "spins": "opposed", "J_meV": -2.3}, {"pair": "V2–V2", "distance_Å": 4.52, "neighbours": 4, "spins": "half opposed", "J_meV": -4.4}, {"pair": "V2–V2", "distance_Å": 4.59, "neighbours": 4, "spins": "half opposed", "J_meV": -3.3}, {"pair": "V2–V2", "distance_Å": 4.85, "neighbours": 2, "spins": "parallel", "J_meV": 4.2}, {"pair": "V2–V2", "distance_Å": 4.85, "neighbours": 2, "spins": "parallel", "J_meV": -0.9}]}, "structure": {"cell": {"a": 4.854, "c": 4.917}, "sites": [["Ta", "1a", 0, 0, 0], ["V", "1d", 0, 0, 0.5], ["V", "4k", 0.2489, 0.5, 0.2565], ["Pt", "2g", 0, 0.5, 0.7475]], "relaxed_in": "r²SCAN", "starting_structure": "a calculated one from the Open Quantum Materials Database"}, "ground_state": {"method": "r²SCAN", "program": "dft", "energy_above_hull_meV_per_atom": 10, "magnetic_order": "antiferromagnetic"}, "notes_on_the_results": {"notes": ["With all its spins parallel, the crystal lies 38 meV per spin above this order in r²SCAN, which is far less than in the model. So its spins don't follow the model, and none of these values can be relied on.", "In this calculation it is a metal.", "All of one atom's couplings add up to: V2 +133 meV. In such a sum each counts as positive where it favours this order. The model fades them out between 7 and 14 Å, and each sum is of the faded ones, though the chief couplings are given whole. Pairs that the crystal's symmetry relates have different couplings in this order, which no Heisenberg model on a rigid lattice would give. The couplings are therefore averaged, and then add up to: V2 +141 meV. In the model, parallel spins lie 139 meV per spin above this order, with the structure held.", "In the model this order is stable against every small turn, so no spiral, canting or other order lies lower. That is for the averaged couplings. With those that were calculated, a small turn lowers this order's energy markedly, so a canted state or another order may lie lower.", "In a classical Monte Carlo (UppASD) it orders at 295 K, against 545 K in mean field. Moments this small change their size as they turn, which the model leaves out, so the temperatures may be wrong by a factor of two or more.", "Magnons, by UppASD's linear spin-wave theory without anisotropy: their band is 325 meV wide, and the lowest branch's long waves travel at up to 72 km/s. Another branch, with little or no gap, reaches 100 km/s, by the same theory in our own scripts. The second is taken as the magnons' speed. The higher magnons would be broadened by the electrons' spin flips. The model holds these small moments at a fixed size, so its magnons may be far off.", "Since the couplings that were calculated leave this order far from stable, neither its ordering temperatures nor its magnons count as values."]}, "run_times": {"this_property": ["r²SCAN single point (8 atoms, 128 k-points, spin-polarised, light settings): 19 s on 4 vCPUs (AMD EPYC).", "r²SCAN single point with exchange couplings (8 atoms, 686 k-points, spin-polarised): 41 min on 16 vCPUs (AMD EPYC).", "UppASD, classical Heisenberg Monte Carlo temperature scan with the model's ground state and spin waves (4 spins and 780 couplings per cell, supercells of some thousands of spins): 45 s on 16 vCPUs (AMD EPYC).", "Together these used 11 vCPU-hours."]}}